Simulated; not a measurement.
{"formula": "C9H13N5O6", "space_group": "P-1", "property": "band gap", "method": {"name": "HSE06, without phonons or spin–orbit coupling, but for the values that name the coupling", "program": "dft", "known_error": ""}, "notes": ["HSE06's band edges were sought on its k-mesh, at points where the ground state's bands lie at or near their edges, and where its own levels pointed to a narrower gap. So a place that symmetry doesn't fix is usually taken from those bands, and is only rough.", "Coordinates of k are in the reciprocal axes of the conventional cell."], "values": {"band_gap_eV": 3.04, "gap_type": "indirect", "valence_top_at": "zone-boundary point k = (0.5, 0, −0.5)", "conduction_bottom_at": "zone-boundary point k = (0, 0.5, 0)", "least_direct_gap_eV": 3.2, "least_direct_gap_at": "near k = (0.21, 0.33, −0.18)", "band_gap_with_spin_orbit_eV": 3.04}, "structure": {"cell": {"a": 6.806, "b": 8.094, "c": 11.496, "alpha": 111.8, "beta": 91.27, "gamma": 103.98}, "sites": [["C", "2i", 0.0209, 0.2099, 0.2941], ["C", "2i", 0.0904, 0.4736, 0.2413], ["C", "2i", 0.0875, 0.9891, 0.7458], ["C", "2i", 0.1311, 0.3177, 0.4138], ["C", "2i", 0.1989, 0.5864, 0.3579], ["C", "2i", 0.2235, 0.5085, 0.4469], ["C", "2i", 0.2923, 0.7874, 0.384], ["C", "2i", 0.3372, 0.6237, 0.57], ["C", "2i", 0.4694, 0.5757, 0.8524], ["H", "2i", 0.023, 0.0494, 0.6892], ["H", "2i", 0.0734, 0.789, 0.8757], ["H", "2i", 0.0681, 0.5224, 0.1676], ["H", "2i", 0.08, 0.0653, 0.8455], ["H", "2i", 0.2277, 0.3231, 0.571], ["H", "2i", 0.2491, 1.0067, 0.7328], ["H", "2i", 0.228, 0.8194, 0.3096], ["H", "2i", 0.2581, 0.8774, 0.474], ["H", "2i", 0.3558, 0.1725, 0.0251], ["H", "2i", 0.4061, 0.3488, 0.9659], ["H", "2i", 0.4116, 0.7687, 0.5903], ["H", "2i", 0.4582, 0.2487, 0.6901], ["H", "2i", 0.482, 0.2043, 0.2107], ["O", "2i", 0.1401, 0.232, 0.4918], ["O", "2i", 0.1658, 0.7031, 0.0569], ["O", "2i", 0.2244, 0.9415, 1.0063], ["O", "2i", 0.3835, 0.9595, 0.1784], ["O", "2i", 0.3853, 0.4103, 0.8267], ["O", "2i", 0.492, 0.1707, 0.6094], ["N", "2i", 0.0086, 0.2928, 0.2135], ["N", "2i", 0.258, 0.8653, 0.0816], ["N", "2i", 0.3507, 0.5505, 0.6517], ["N", "2i", 0.4169, 0.3075, 0.0392], ["N", "2i", 0.4536, 0.656, 0.7654]], "relaxed_in": "r²SCAN+rVV10", "starting_structure": "a measured one from the Crystallography Open Database"}, "ground_state": {"method": "r²SCAN+rVV10", "program": "dft", "energy_above_hull_meV_per_atom": 307, "band_gap_eV": 2.29, "magnetic_order": "none"}, "notes_on_the_results": {"notes": ["Spin–orbit coupling doesn't change the gap in r²SCAN on this structure, and so is taken not to change HSE06's.", "The remaining notes are on the crystal's structure and ground state.", "Its volume ends 7% smaller than in the measured structure from which it began. The calculation leaves out thermal and zero-point expansion."]}, "run_times": {"this_property": ["HSE06 single point with band energies (66 atoms, 18 k-points, bands at 8 k-points): 32 s on 32 vCPUs (Intel Xeon).", "r²SCAN single point, 2 runs (66 atoms): 10 s (18 k-points) and 19 s (72 k-points) on 16 vCPUs (Intel Xeon).", "r²SCAN single point with band energies, 3 runs (66 atoms, 18 k-points): from 19 s (bands at 94 k-points) to 27 s (bands at 75 k-points) on 16 vCPUs (Intel Xeon), summing to 65 s.", "r²SCAN+SOC single point with band energies (66 atoms, 18 k-points, with a search for the band edges over many further k-points): 35 s on 16 vCPUs (Intel Xeon).", "Together these used 51 vCPU-minutes.", "Of these, the runs added for a study of the band edges with spin–orbit coupling (methods run: r²SCAN, r²SCAN+SOC) used 34 vCPU-minutes.", "A calculation may also rest on runs that weren't added for it."]}}